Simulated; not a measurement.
{"formula": "CrTiGeO6", "space_group": "P4_2nm", "property": "orbital make-up of the electronic states", "method": {"name": "r²SCAN+U (U = 1 eV on Cr and 1.4 eV on Ti), with Löwdin's projections of the states", "program": "our DFT code", "known_error": "In our tests on eleven compounds of Cr to Ni, VASP's U, which acts on other orbitals than our DFT code's, gave the d states 1 to 9 points more of the valence edge, in one made the lowest empty state another band's, and moved the d states' centre up by up to 0.4 eV and the anion's p down by up to 0.6 in the five where those were compared, while another choice of orbitals often changes a share by 10 to 60% of itself."}, "notes": ["Our DFT code projects the states on free atoms' orbitals, made orthogonal by Löwdin's method, and our own script averages over energy, so counts and shares are approximate.", "A shell's centre is the mean energy of the middle 80% of its filled states, over all its element's atoms, and its marks are the means around their 10% and 90% points. Its count includes its share of the bonds, so a formally empty shell has one too.", "What a shell has below the lowest energy that is counted, as in the 2s bands of N, O and F, is left out, so its count can be short.", "Energies are from the valence-band top, and states are counted down to −12 eV, or −17 for Ge 4s. A shell may have gaps between its marks, so its centre is a mean and needn't be a level. Weight in a distant band can pull a mark far out, and the centre too.", "The U lowers the filled states of the shell that it acts on and raises the empty ones, so these figures depend on its size.", "The shares of the highest filled and the lowest empty state are means over any states that are degenerate with them. Those within 0.3 eV can differ, since a flatter band nearby can outweigh that state.", "The rest of the states lies in shells that aren't named, such as most elements' outer s, or in no orbital, as between the atoms. Most metals' empty p shells aren't projected on, so their neighbours' counts and shares take in part of that weight.", "The remaining notes are on the crystal's structure and ground state.", "r²SCAN+U can choose the wrong magnetic order, or give one to a crystal that really has none."], "caution": "The crystal's structure or ground state is in some doubt; see the notes after the results.", "values": {"filled_shells": {"Cr 3d": {"electrons_per_atom": 3.9, "centre_eV": -3.1, "lower_mark_eV": -5.7, "upper_mark_eV": -0.5}, "Ti 3d": {"electrons_per_atom": 1.8, "centre_eV": -3.76, "lower_mark_eV": -6.1, "upper_mark_eV": -1.6}, "Ge 4s": {"electrons_per_atom": 0.6, "centre_eV": -8.08, "lower_mark_eV": -8.4, "upper_mark_eV": -5.0}, "Ge 4p": {"electrons_per_atom": 0.9, "centre_eV": -5.26, "lower_mark_eV": -6.3, "upper_mark_eV": -2.7}, "O 2p": {"electrons_per_atom": 4.9, "centre_eV": -3.13, "lower_mark_eV": -6.0, "upper_mark_eV": -1.0}}, "shares_within_0.3_eV_of_the_valence_band_top_percent": {"O 2p": 61, "Cr 3d": 34, "Ti 3d": 2, "Ge 4p": 1, "the rest": 2}, "shares_within_0.3_eV_of_the_conduction_band_bottom_percent": {"Cr 3d": 58, "O 2p": 35, "Ti 3d": 4, "the rest": 3}, "shares_of_the_highest_filled_state_percent": {"O 2p": 99, "Cr 3d": 1}, "shares_of_the_lowest_empty_state_percent": {"Cr 3d": 61, "O 2p": 30, "Ti 3d": 6, "Ge 4p": 1, "the rest": 3}}, "structure": {"cell": {"a": 4.471, "c": 8.789}, "sites": [["Cr", "2a", 0, 0, 0], ["Ti", "2a", 0, 0, 0.3283], ["Ge", "2a", 0, 0, 0.6669], ["O", "4c", 0.1911, 0.1911, 0.8318], ["O", "4c", 0.199, 0.199, 0.5049], ["O", "4c", 0.2011, 0.2011, 0.1658]], "relaxed_in": "r²SCAN+U (U = 1 eV on Cr and 1.4 eV on Ti)", "starting_structure": "a calculated one from the Alexandria database"}, "ground_state": {"method": "r²SCAN+U", "program": "our DFT code", "energy_above_hull_meV_per_atom": 49, "magnetic_order": "antiferromagnetic"}, "notes_on_the_results": {"notes": ["The remaining notes are on the crystal's structure and ground state.", "The electrons with a U may settle in several states, and this is the lowest that a search found in this cell.", "In our tests on oxides of tetravalent or pentavalent Cr, so narrow a gap in r²SCAN with a U was typically a quarter of HSE06's. So it may be several times too narrow, though the only one that we could set against measurement was too wide."]}, "run_times": {"this_property": ["Our DFT code, r²SCAN+U single point with density of states (36 atoms, 5×5×5 k-mesh, 10×10×10 k-mesh for the density of states, spin-polarised): 2.6 min on 16 vCPUs (AMD EPYC)."]}}